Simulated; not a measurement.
{"reaction": "MoCl4(NH2) → MoCl3(NH2) + Cl", "what": "Loss of Cl from amidotetrachloromolybdenum as a radical, in the gas", "ligands": {"NH2": "amido"}, "about": "Each species is calculated as one uncharged molecule in vacuum, in its lowest form found, whatever its form in a real solid, liquid or vapour. Molecules are chosen to fill series, and some have never been made.", "series": ["Loss of Cl from MoCl4Z as a radical, in the gas", "Loss of Cl from MoClₙ(NH2)₅₋ₙ as a radical, in the gas"], "method": {"program": "The DFT code, in Gaussian basis sets, with all electrons and scalar relativity (X2C).", "structures": "Shapes, conformers and spins were searched with the learned potential OrbMol-v2. The lowest few of each spin were then relaxed in PBE0-D3(BJ), which also gave the harmonic vibrations. That used x2c-TZVPPall on C and H, and the energies' basis on other atoms.", "energies": "Single points on those structures, each with a search for lower electronic states, in x2c-TZVPPall (quadruple zeta from K on) with added diffuse functions, and with no counterpoise correction. Open shells are unrestricted, and so is a singlet where that lowers it. Each species has the spin that is lowest in ωB97M-V, which is the main method. ωB97M(2) is a double hybrid. Its second-order term can fail badly for a partly filled d shell, above all in the first row.", "CCSD(T)": "On restricted Hartree–Fock orbitals, in x2c-TZVPPall, plus MP2's change on going to x2c-QZVPPall with added diffuse functions. Hf to Hg instead have cc-pwCVTZ-PP and cc-pwCVQZ-PP, with core potentials. The valence is correlated, with any shells just under it, and the rest is frozen. It isn't extrapolated to a complete basis.", "thermal_terms": "An ideal gas at 1 bar, of rigid rotors with PBE0-D3(BJ)'s unscaled harmonic vibrations. The entropy of modes under about 100 cm⁻¹ is damped by Grimme's formula. Only one conformer counts, so entropies and free energies of floppy molecules are rough. All the methods share these terms, and the spin–orbit shift.", "charges_and_bond_orders": "Intrinsic charges and spin populations come from the DFT code's own form of intrinsic atomic orbitals, and bond orders are Wiberg–Mayer indices in similar orbitals.", "spin_orbit_coupling": "Its shift is that of self-consistent two-component PBE0, in a triple-zeta basis with spin–orbit core potentials on heavy atoms. A light degenerate radical has its first-order lowering instead, and a free F, Cl or Br atom has its hydride's shift plus that lowering (an atom's from the DFT code's built-in PBE atom)."}, "check_against_measurements": "On 30 measured transition metals' bond enthalpies (nearly all to F, Cl or methyl, and none of them to Zr or Hf), ωB97M-V is off by a mean of 18 kJ/mol (4.8%), and passes the marks that were set beforehand. Its changes between like molecules are 23% off, and 47 of the 49 clear ones have the right sign. The other methods' mean errors are PBE0-D3(BJ) 3.7%, r²SCAN-D4 6.2%, ωB97M(2) 5.3%, CCSD(T) 3.8% on 25. CCSD(T)'s leaves out 1 case with a free Cu atom or opposed spins, withheld by a rule made after this check showed that such values can be far off.", "check_of_the_search": "Of 139 random reactions that were searched again, with 2.5 times the effort and other random starts, 0 of 263 species and 2 of 32 saddles came out over 4 kJ/mol lower. The largest fall in a barrier was 41 kJ/mol (13%). The reaction enthalpies moved by a mean of 0.1 kJ/mol (0.04%). That leaves out 1 whose repeat hadn't ended.", "products_less_reactants": {"enthalpy_at_298_K_kJ_per_mol": {"ωB97M-V": 229.4, "PBE0-D3(BJ)": 245.5, "r²SCAN-D4": 269.1, "ωB97M(2)": 249.9, "CCSD(T)": 239.8}, "agreement": "The 5 values agree on its sign. They span 40 kJ/mol, or 17% of ωB97M-V's.", "its_parts_kJ_per_mol": {"ωB97M-V electronic energy": 236.9, "spin–orbit shift": -3.4, "PBE0-D3(BJ) zero-point energy": -7.8, "heating to 298 K": 3.6}, "PBE0-D3(BJ)_entropy_at_298_K_J_per_mol_K": 155, "ωB97M-V_Gibbs_energy_at_1_bar_kJ_per_mol": {"298 K": 183, "500 K": 152, "700 K": 121}, "D3(BJ)_dispersion's_part_of_PBE0's_value_kJ_per_mol": 10.8}, "the_broken_bond_in_PBE0-D3(BJ)": {"ligand": "Cl", "distances_Å": {"Mo–Cl": 2.306}, "bond_order": 0.84, "relaxed_force_constant_N_per_m": 196, "ligand's_intrinsic_charge_e": -0.35, "ligand's_Bader_charge_e": -0.51, "electronic_energy_to_part_the_unrelaxed_fragments_kJ_per_mol": 289, "their_relaxation_afterwards_kJ_per_mol": {"the rest": -36, "the ligand": 0}}, "ceilings_on_the_rate": {"method": "A rough ceiling, as no path was searched: the equilibrium constant, times the rate at which the two products would rejoin if every collision of hard spheres 5 Å across did so, and at most kT/h. A barrier to rejoining, a change of spin or the need to line up makes the real rate lower, perhaps by powers of ten. It's the forward rate alone, in the high-pressure limit, so a small molecule at a reactor's pressure can be far slower, and a surface far faster. The rates aren't checked against measurements, and an error of 10 kJ/mol changes one 8-fold at 300 °C. The methods share their entropies, whose error can be tenfold too, and isn't in the spread.", "200 °C": {"log10_of_the_rate_per_s": {"ωB97M-V": -7.4, "PBE0-D3(BJ)": -9.2, "r²SCAN-D4": -11.8, "ωB97M(2)": -9.6, "CCSD(T)": -8.5}, "spread_across_methods_in_powers_of_ten": 4.4, "in_ωB97M-V": {"set_by": "the products' parting", "ΔH_kJ_per_mol": 230, "log10_of_the_prefactor_of_exp(−ΔH/RT)_per_s": 18.0}}, "300 °C": {"log10_of_the_rate_per_s": {"ωB97M-V": -3.0, "PBE0-D3(BJ)": -4.5, "r²SCAN-D4": -6.6, "ωB97M(2)": -4.9, "CCSD(T)": -4.0}, "spread_across_methods_in_powers_of_ten": 3.6, "in_ωB97M-V": {"set_by": "the products' parting", "ΔH_kJ_per_mol": 230, "log10_of_the_prefactor_of_exp(−ΔH/RT)_per_s": 18.0}}, "400 °C": {"log10_of_the_rate_per_s": {"ωB97M-V": 0.1, "PBE0-D3(BJ)": -1.2, "r²SCAN-D4": -3.0, "ωB97M(2)": -1.5, "CCSD(T)": -0.7}, "spread_across_methods_in_powers_of_ten": 3.1, "in_ωB97M-V": {"set_by": "the products' parting", "ΔH_kJ_per_mol": 230, "log10_of_the_prefactor_of_exp(−ΔH/RT)_per_s": 17.9}}}, "species": [{"species": "MoCl4(NH2)", "name": "amidotetrachloromolybdenum", "formula": "H2Cl4MoN", "spin": "doublet", "⟨S²⟩_in_ωB97M-V": 0.756, "starts_relaxed": {"by the learned potential": 24, "by DFT, until clearly higher": 5}, "in_PBE0-D3(BJ)": {"bonds_to_the_centre": [{"ligand": "Cl", "count": 2, "distances_Å": {"Mo–Cl": 2.305}, "bond_order": 0.84, "relaxed_force_constant_N_per_m": 196, "ligand's_intrinsic_charge_e": -0.35}, {"ligand": "Cl", "count": 2, "distances_Å": {"Mo–Cl": 2.244}, "bond_order": 0.95, "relaxed_force_constant_N_per_m": 215, "ligand's_intrinsic_charge_e": -0.26}, {"ligand": "NH2", "count": 1, "distances_Å": {"Mo–N": 1.869}, "bond_order": 1.25, "relaxed_force_constant_N_per_m": 451, "ligand's_intrinsic_charge_e": -0.06}], "angles_degrees": {"Cl–Mo–Cl": [91, 129, 173], "Cl–Mo–N": [87, 115]}, "centre's_charge_e": {"intrinsic": 1.3, "Bader": 2.17}, "centre's_intrinsic_spin_population": 0.92, "dipole_moment_D": 2.47, "highest_filled_level_eV": -7.53, "orbital_gap_eV": 2.7, "zero_point_energy_kJ_per_mol": 83.8, "entropy_at_298_K_J_per_mol_K": 404, "strongest_harmonic_infrared_bands_[cm⁻¹,km/mol]": [[379, 203], [429, 144], [571, 149], [1512, 63], [3539, 82]], "atoms_Å": "Mo 0.000 0.000 0.000; Cl -1.679 1.102 -1.133; Cl -1.497 -1.107 1.252; Cl 1.057 1.932 0.426; Cl 1.737 -1.217 0.904; N 0.429 -0.803 -1.633; H -0.082 -0.604 -2.481; H 1.187 -1.465 -1.725"}}, {"species": "MoCl3(NH2)", "name": "amidotrichloromolybdenum", "formula": "H2Cl3MoN", "spin": "triplet", "⟨S²⟩_in_ωB97M-V": 2.01, "spins_tried": ["singlet", "triplet"], "electronic_energies_of_other_low_spins_over_this_one_kJ_per_mol": {"broken-symmetry singlet (a mixture of spins, with ⟨S²⟩ = 0.89 in ωB97M-V)": {"ωB97M-V": 25.5, "PBE0-D3(BJ)": 28.1, "r²SCAN-D4": 32.0, "ωB97M(2)": 24.1}}, "starts_relaxed": {"by the learned potential": 50, "by DFT, until clearly higher": 10}, "in_PBE0-D3(BJ)": {"bonds_to_the_centre": [{"ligand": "Cl", "count": 3, "distances_Å": {"Mo–Cl": 2.254}, "bond_order": 0.91, "relaxed_force_constant_N_per_m": 254, "ligand's_intrinsic_charge_e": -0.36}, {"ligand": "NH2", "count": 1, "distances_Å": {"Mo–N": 1.888}, "bond_order": 1.19, "relaxed_force_constant_N_per_m": 416, "ligand's_intrinsic_charge_e": -0.17}], "angles_degrees": {"Cl–Mo–Cl": [106, 118], "Cl–Mo–N": [96, 114]}, "centre's_charge_e": {"intrinsic": 1.21, "Bader": 1.92}, "centre's_intrinsic_spin_population": 1.78, "dipole_moment_D": 3.46, "highest_filled_level_eV": -6.58, "orbital_gap_eV": 3.57, "zero_point_energy_kJ_per_mol": 76.1, "entropy_at_298_K_J_per_mol_K": 394, "strongest_harmonic_infrared_bands_[cm⁻¹,km/mol]": [[412, 67], [462, 229], [727, 93], [1536, 37], [3538, 88]], "atoms_Å": "Mo 0.000 0.000 0.000; Cl -0.390 -1.955 -1.052; Cl -2.028 0.947 0.295; Cl 1.239 1.548 -1.072; N 0.413 -0.182 1.833; H -0.228 0.120 2.555; H 1.265 -0.576 2.210"}}, {"species": "Cl", "name": "chlorine atom", "formula": "Cl", "smiles": "[Cl]", "spin": "doublet", "⟨S²⟩_in_ωB97M-V": 0.752}], "run_times": ["search over shapes, conformers and spins, with the learned potential OrbMol-v2, 2 runs (7 to 8 atoms): 25 to 54 s each on 4 vCPUs (AMD EPYC).", "PBE0-D3(BJ) relaxations and vibrations, in the DFT code, 3 runs (1 to 8 atoms): 5 to 2,358 s each on 4 vCPUs (AMD EPYC, Intel Xeon).", "single points in four functionals, with PBE0's charges and bond orders, in the DFT code, 4 runs (1 to 8 atoms): 7 to 185 s each on 4 vCPUs (AMD EPYC, Intel Xeon).", "PBE0 single points without and with spin–orbit coupling, in the DFT code, 3 runs (2 to 8 atoms): 3 to 64 s each on 4 vCPUs (AMD EPYC).", "CCSD(T) in a triple-zeta basis, and MP2 in a quadruple-zeta one, in the DFT code, 2 runs (7 to 8 atoms): 217 to 626 s each on 16 vCPUs (AMD EPYC).", "CCSD(T) in a triple-zeta basis, and MP2 in a quadruple-zeta one, in the DFT code (1 atoms): 4 s on 4 vCPUs (AMD EPYC).", "PBE0-D3(BJ) single points of the two unrelaxed fragments, in the DFT code (7 atoms): 13 s on 4 vCPUs (AMD EPYC)."]}